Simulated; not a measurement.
{"formula": "BiV3O9", "space_group": "C222_1", "property": "surface energy and band edges", "of": {"face": "(1 1 0)", "termination": "BiO, with 3 O at 0.37 Å beneath it as cut"}, "method": {"name": "r²SCAN on a slab", "program": "dft"}, "notes": ["The cut breaks 3.6 Bi–O (2.53 Å) bonds per nm², besides 7.2 Bi–O (2.83 Å) contacts, for the two new faces together.", "The slab is bare and stoichiometric. A learned potential (PET-OMat) chose its cut and starting positions, from which r²SCAN relaxed it, with its middle held.", "The values leave out spin–orbit coupling.", "The remaining notes are on the crystal's structure and ground state.", "With spin–orbit coupling a gap in r²SCAN is usually too narrow, so it needn't be nearer the real one than the gap without."], "caution": "Some of these results are doubtful; see the notes after them.", "structure": {"cell": {"a": 8.997, "b": 11.779, "c": 7.521}, "sites": [["Bi", "4a", 0.1235, 0, 0], ["V", "4a", 0.7429, 0, 0], ["V", "8c", 0.0279, 0.3239, 0.468], ["O", "4b", 0, 0.3719, 0.25], ["O", "8c", 0.0147, 0.186, 0.4767], ["O", "8c", 0.1265, 0.3884, 0.9262], ["O", "8c", 0.1513, 0.0259, 0.6783], ["O", "8c", 0.1939, 0.3729, 0.5366]], "relaxed_in": "r²SCAN", "starting_structure": "a calculated one from the Alexandria database", "slab": {"atoms": 78, "thickness_A": 21.4, "surface_cell": {"a": 7.41, "b": 7.52, "gamma": 90.0}}}, "values": {"surface_energy_J_per_m2": null, "ionisation_energy_eV": null, "electron_affinity_eV": null}, "ground_state": {"method": "r²SCAN", "program": "dft", "energy_above_hull_meV_per_atom": 45, "magnetic_order": "none"}, "notes_on_the_results": {"notes": ["More than 3.5 Å below the face, neighbouring atoms move 0.6 Å against each other as the slab relaxes, so it may no longer be a piece of this crystal. So its figures are unreliable, and none is given as a value.", "The remaining notes are on the crystal's structure and ground state.", "Without spin–orbit coupling, a wide gap in r²SCAN of an oxide of Bi is typically within about 10% of the measured edge of absorption."], "on_the_method": {"known_error": "None applies, since it gives no value."}}, "run_times": {"this_property": ["The learned potential PET-OMat, first guess at the structure, which DFT may not use (26 atoms): 9 s on 4 vCPUs (Intel Xeon).", "The learned potential PET-OMat, screening and relaxations of candidate slabs, 3 runs (at most 128 atoms): from 2.8 min (1 face) to 15 min (12 faces) on 16 vCPUs (Intel Xeon), summing to 21 min.", "r²SCAN relaxation in a fixed cell, 5 runs (cell with vacuum): from 27 s (52 atoms, 6 k-points, 8 steps) to 2.9 min (130 atoms, 6 k-points, 11 steps) on 16 vCPUs, summing to 6.4 min.", "r²SCAN relaxation in a fixed cell (78 atoms, 6 k-points, cell with vacuum, 8 steps): 7 s on one H100 GPU.", "r²SCAN single point, 5 runs (cell with vacuum): from 18 s (78 atoms, 9 k-points) to 90 s (130 atoms, 6 k-points) on 16 vCPUs, summing to 3.8 min.", "r²SCAN single point, 4 runs: from 22 s (52 atoms, 4 k-points, cell with vacuum) to 34 s (26 atoms, 45 k-points) on 4 vCPUs, summing to 2.0 min.", "r²SCAN single point (78 atoms, 6 k-points, cell with vacuum): 4 s on one H100 GPU.", "r²SCAN single point with band energies, 3 runs (cell with vacuum): from 57 s (78 atoms, 9 k-points, bands at 16 k-points) to 2.6 min (130 atoms, 6 k-points, bands at 14 k-points) on 16 vCPUs, summing to 4.5 min.", "r²SCAN single point with band energies (26 atoms, 3×3×3 k-mesh, bands at 1 k-point): 14 s on 4 vCPUs (AMD EPYC).", "HSE06 single point with band energies (26 atoms, 3×3×3 k-mesh, bands at 4 k-points): 59 s on 16 vCPUs (AMD EPYC).", "HSE06 single point (52 atoms, 4 k-points, cell with vacuum): 42 s on 16 vCPUs (AMD EPYC).", "Together these used 10 vCPU-hours and 11 s of an H100.", "These runs were for 3 cuts of its faces together."]}}